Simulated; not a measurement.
{"formula": "KLiCo2Cl6", "space_group": "C2/c", "property": "relaxed structure and formation energy", "method": {"name": "r²SCAN+U+rVV10 (U = 2.3 eV on Co)", "program": "dft", "known_error": "On oxides and halides with a U in our tests, it missed measured formation enthalpies by 0.03 eV per atom and volumes by 2% on average. Its competing phases and elements may have used any of our builds. Put on one zero, their energies agreed within 0.13 meV per atom in nine of ten, but about one magnetic run in fifty ended in another state."}, "notes": ["A learned potential took the relaxation's first steps, and DFT finished it. No distortion of lower symmetry was looked for, except any that an order of spins or orbitals brings, so the crystal may be unstable against one.", "The hull is built from a list of measured and predicted phases of these elements, in the same method. Most of those were relaxed by a learned potential and then loosely by DFT, which in a few left the potential's cell as it was.", "The energies of the metals with a U, and of O₂, F₂ and Cl₂, each have a shift that is fitted to measured formation enthalpies.", "A label such as Cl1 counts that element's sites, in the structure's order.", "The formation energy is relative to bcc K, bcc Li, Co's fitted energy and Cl₂'s fitted energy.", "Our list of phases has no other structure of this formula, so none was compared.", "In our tests on five chlorides and bromides, the gap in r²SCAN with a U was up to 1.5 eV too narrow.", "r²SCAN+U+rVV10 can choose the wrong magnetic order, or give one to a crystal that really has none."], "caution": "Some of these results are doubtful; see the notes after them.", "values": {"formation_energy_eV_per_atom": -1.444, "energy_above_hull_meV_per_atom": 65, "band_gap_eV": 3.43, "gap_is_direct": false, "least_direct_gap_eV": 3.46, "density_g_per_cm3": 2.59, "volume_Å3_per_atom": 24.12, "magnetic_order": "antiferromagnetic", "kind_of_order_is_decided_in_this_method": true, "net_moment_μB_per_formula_unit": 0.0, "dimensions_of_bonding": 3, "is_polar": false, "nearest_neighbours_Å": {"Co–Cl": 2.26, "Li–Cl": 2.37, "K–Cl": 3.11}, "neighbours": {"K": "8 Cl at 3.11 to 3.32 Å", "Li": "4 Cl (2 at 2.37 and 2 at 2.38 Å) [LiCl₄ tetrahedron, angles 97 to 121°]", "Co": "4 Cl (2 at 2.26 and 2 at 2.32 Å) [CoCl₄ tetrahedron, angles 103 to 118°]", "Cl1": "1 Co at 2.26 Å, 1 Li at 2.37 Å and 1 K at 3.11 Å", "Cl2": "1 Co at 2.26 Å, 1 Li at 2.38 Å and 2 K at 3.17 and 3.32 Å", "Cl3": "2 Co at 2.32 Å (111° apart) and 1 K at 3.24 Å"}, "shortest_distances_of_other_pairs_Å": {"K–Li": 3.52, "Co–Co": 3.83, "Li–Co": 3.9}, "lowest_mixture_of_other_formulas": [{"formula": "KCoCl3", "space_group": "Pnma", "share_of_atoms": 0.5, "formation_energy_eV_per_atom": -1.556, "structure_is_by_analogy": true}, {"formula": "CoCl2", "space_group": "R-3m", "share_of_atoms": 0.3, "formation_energy_eV_per_atom": -1.06, "structure_is_from": "the Materials Project"}, {"formula": "LiCl", "space_group": "Fm-3m", "share_of_atoms": 0.2, "formation_energy_eV_per_atom": -2.07, "structure_is_from": "the Materials Project"}], "energy_above_that_mixture_meV_per_atom": 65}, "structure": {"cell": {"a": 15.473, "b": 11.577, "c": 6.995, "beta": 129.65}, "sites": [["K", "4e", 0, 0.1892, 0.25], ["Li", "4e", 0, 0.8442, 0.25], ["Co", "8f", 0.1865, 0.433, -0.0029], ["Cl", "8f", 0.1378, 0.2724, 0.0932], ["Cl", "8f", 0.1253, 0.0411, 0.742], ["Cl", "8f", 0.1183, 0.4187, 0.5906]], "relaxed_in": "r²SCAN+U+rVV10 (U = 2.3 eV on Co)", "before_relaxation": {"source": "a calculated one from the Alexandria database", "space_group": "C2/c", "cell": {"a": 13.868, "b": 13.264, "c": 7.162, "beta": 117.66}, "sites": [["K", "4e", 0, 0.1202, 0.25], ["Li", "4e", 0, 0.7856, 0.25], ["Co", "8f", 0.1932, 0.4261, 0.0904], ["Cl", "8f", 0.1109, 0.2799, 0.0921], ["Cl", "8f", 0.1232, 0.0839, 0.7294], ["Cl", "8f", 0.1397, 0.4496, 0.7388]]}}, "notes_on_the_results": {"notes": ["The crystal's relaxation moved far from the starting structure.", "Through its 4 Cl, Li shares corners with 4 Co. Through its 4 Cl, Co shares corners with 2 Li and 2 Co (Co–Cl–Co 111°). That count leaves out K.", "Occupations of the d shells' natural orbitals, out of 1 for each spin, with U = 2.3 eV on Co: Co, majority 1.00 × 5 and minority 0.99 × 2, 0.12, 0.11, 0.09.", "The electrons with a U may settle in several states, and this is the lowest that a search found in this cell.", "The band gap is indirect, from a point near k = (0.38, 0, −0.56) to the zone-boundary point k = (1, 0, 0). The least direct gap lies at a point near k = (0.53, 0, −0.6). Here k is in the reciprocal axes of the conventional cell."]}, "run_times": {"relaxation_and_ground_state": ["The learned potential PET-OMat, first guess at the structure, which DFT may not use (20 atoms): 10 s on 4 vCPUs (Intel Xeon).", "r²SCAN+U+rVV10 single point, 18 runs (spin-polarised): from 10 s (20 atoms, 18 k-points) to 58 s (20 atoms, 90 k-points) on 16 vCPUs (Intel Xeon), summing to 6.3 min.", "r²SCAN+U+rVV10 single point, 7 runs (20 atoms, light settings): from 15 s (12 k-points) to 33 s (12 k-points, spin-polarised) on 4 vCPUs (Intel Xeon), summing to 3.0 min.", "r²SCAN+U+rVV10 search for the lowest filling of the orbitals, 2 runs (20 atoms, 9 k-points, spin-polarised, light settings): 1.8 to 5.5 min each on 4 vCPUs (Intel Xeon).", "r²SCAN+U+rVV10 relaxation, 2 runs (20 atoms, spin-polarised): 19 s (24 k-points, 2 steps) and 35 s (18 k-points, 12 steps) on 16 vCPUs (Intel Xeon).", "r²SCAN+U+rVV10 single point with band energies, 2 runs (20 atoms, 90 k-points, spin-polarised): 50 s (bands at 38 k-points) and 77 s (bands at 69 k-points) on 16 vCPUs (Intel Xeon).", "Together these used 3.2 vCPU-hours."]}}